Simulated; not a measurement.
{"formula": "La3Ni6Zn5", "space_group": "Immm", "property": "optical response and colour of a metal", "method": {"name": "r²SCAN", "program": "dft", "known_error": "In our tests on 21 metals, its reflectance near 633 nm missed the measured one by 4 percentage points in the median, but by 19 to 28 in copper, TiN and AuAl₂, and in an earlier test by 38 in VN."}, "notes": ["The spectrum is that of independent particles, without local fields or spin–orbit coupling. The free electrons' damping isn't calculated, but taken as 0.1 eV. The transitions between bands are smeared by 0.1 eV, and their lifetimes, which would smooth peaks and dips, are left out.", "A reflectance is a flat surface's at normal incidence, and the colour is that of its mirror reflection in daylight. They and ε are means over polarisations. The film is free-standing and has that mean ε, and the sunlight is AM1.5G. The sphere is far smaller than the wavelength, and a value for a range is a mean over photon energy.", "r²SCAN misplaces the f levels of La, so the transitions from or to them are unreliable.", "The lowest plasmon is taken as the first energy at which ε₁ rises through zero with an ε₂ under 2, or under 5 if that zero is sharp. The strongest peak of energy loss can lie far higher. Over 8 eV ε₁ often grazes zero, so the plasmon can be many eV wide, and another zero could have counted. Its energy hasn't been tested against measurement."], "values": {"unscreened_plasma_energy_of_free_electrons_eV": 3.11, "least_unscreened_plasma_energy_over_polarisations_eV": 2.4, "polarisation_of_plasmon_and_onset": "along a", "lowest_plasmon_eV": 12.91, "interband_onset_eV": null, "reflectance_percent": {"450 nm": 54, "550 nm": 59, "633 nm": 58, "650 nm": 58}, "permittivity_at_633_nm": {"ε1": -2.5, "ε2": 23}, "interband_ε2": {"0.5 eV": 87, "0.75 eV": 48, "1 eV": 35, "1.25 eV": 28, "1.5 eV": 25, "2 eV": 22, "3 eV": 13, "5 eV": 5.6}, "plasmonic_quality_−ε1/ε2_at_633_nm": 0.11, "colour_CIELAB": {"L*": 81, "a*": -1, "b*": 4, "C*": 4}, "sunlight_absorbed_by_an_opaque_piece_percent": 39, "daylight_through_a_10_nm_film_percent": 22, "width_of_hyperbolic_range_eV": 0.0, "absorption_of_a_small_sphere_in_water_um2_per_um3": {"400 to 700 nm": 16, "700 to 1350 nm": 5.2}, "mean_interband_ε2_from_800_to_2500_nm": 40}, "structure": {"cell": {"a": 4.207, "b": 9.108, "c": 12.319}, "sites": [["La", "2a", 0, 0, 0], ["La", "4i", 0, 0, 0.316], ["Ni", "4h", 0, 0.2073, 0.5], ["Ni", "8l", 0, 0.2731, 0.1033], ["Zn", "2d", 0.5, 0, 0.5], ["Zn", "8l", 0, 0.3326, 0.3184]], "relaxed_in": "r²SCAN", "starting_structure": "a calculated one from the Alexandria database"}, "ground_state": {"method": "r²SCAN", "program": "dft", "energy_above_hull_meV_per_atom": 36, "magnetic_order": "none"}, "notes_on_the_results": {"notes": ["The free electrons' plasma energy is 3.11 eV (4.0 along a, 2.7 along b and 2.4 along c). The plasmon is given for light polarised along a, where the crystal conducts best. That polarisation's ε₁ first rises through zero at 6.70 eV, but with an ε₂ of 4.1 that is too damped to count as a plasmon. With such a loss a zero counts only if its width is under a fifth of its energy, and this one's width is more than that energy. The lowest zero that is sharp, or has little loss, is the plasmon at 12.91 eV.", "For light polarised along a, the ε₂ of the transitions between bands is already over 1 at 0.3 eV, the lowest energy that is looked at, so no onset is given. A clear window, in which it stays under 1 just above the plasmon, is looked for only where the plasmon lies under 5 eV.", "At 633 nm, by axis, ε is −4.0 + 18i along a, 1.7 + 27i along b and −5.3 + 23i along c. Depending on the polarisation, it reflects 57% along a, 58% along b and 60% along c, a contrast of 4 points by the unrounded values.", "The absorption of a small sphere of it in water has no strong, clear peak between 0.5 and 5 eV, but rises to 90 μm² per μm³ by 5 eV. The sphere's plasmon needs ε₁ near −3.5 and a small ε₂.", "From 1.21 eV to 2.01 eV, ε₁ is negative for one polarisation and positive for another, and that is the widest of several such stretches. But to count as hyperbolic it has to be larger in size than ε₂ in both, and no such range is 0.05 eV wide. Within that stretch it comes nearest at 1.84 eV, where ε is −3.6 + 19i along a, 3.7 + 25i along b and −3.5 + 25i along c."]}, "run_times": {"this_property": ["r²SCAN single point with independent-particle optics (14 atoms, 288 k-points, 144-point k-mesh for the optics, 240 bands, k·p interpolation between the k-points): 4.3 min on 4 vCPUs (AMD EPYC)."]}}